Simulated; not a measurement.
{"formula": "Cu4ZnAl3", "space_group": "Pmma", "property": "orbital make-up of the electronic states", "method": {"name": "r²SCAN, with Löwdin's projections of the states", "program": "our DFT code", "known_error": "In our tests on 61 crystals, our DFT code and VASP agreed within 0.05 eV on a centre and 1 point on a share nine times in ten, but another choice of orbitals often changes a share by 10 to 60% of itself, and typically moves a centre by 0.1 eV, or by 0.3 for an early metal's d and 0.7 for a metal's p."}, "notes": ["Our DFT code projects the states on free atoms' orbitals, made orthogonal by Löwdin's method, and our own script averages over energy, so counts and shares are approximate.", "A shell's centre is the mean energy of the middle 80% of its filled states, over all its element's atoms, and its marks are the means around their 10% and 90% points. Its count includes its share of the bonds, so a formally empty shell has one too.", "In our tests against measurement (in arXiv:1505.05245 and arXiv:2007.11150), r²SCAN put the d states of Zn and Cd 1.6 to 3.2 eV too high.", "Energies are from the Fermi level, and states are counted down to −12 eV, or −17 for Zn 3d and Al 3p. A shell may have gaps between its marks, so its centre is a mean and needn't be a level. Weight in a distant band can pull a mark far out, and the centre too.", "Densities of states are of both spins, and are converged to about 5%, except beside narrow peaks and in dips. Those at the Fermi level are averaged over about 0.1 eV, so beside a steep edge they take in its tail."], "caution": "Some of these results are doubtful; see the notes after them.", "structure": {"cell": {"a": 8.457, "b": 5.464, "c": 4.44}, "sites": [["Cu", "4g", 0, 0.2515, 0], ["Cu", "4k", 0.25, 0.2505, 0.3751], ["Zn", "2c", 0, 0, 0.5], ["Al", "2d", 0, 0.5, 0.5], ["Al", "2e", 0.25, 0, 0.8841], ["Al", "2f", 0.25, 0.5, 0.891]], "relaxed_in": "r²SCAN", "starting_structure": "a calculated one from the Alexandria database"}, "values": {"filled_shells": {"Cu 3d": {"electrons_per_atom": 9.7, "centre_eV": -4.11, "lower_mark_eV": -5.3, "upper_mark_eV": -3.1}, "Zn 3d": {"electrons_per_atom": 9.9, "centre_eV": -8.18, "lower_mark_eV": -8.4, "upper_mark_eV": -7.5}, "Al 3p": {"electrons_per_atom": 2.8, "centre_eV": -4.5, "lower_mark_eV": -8.7, "upper_mark_eV": -1.0}}, "states_at_the_fermi_level_per_eV_per_atom": 0.19, "mean_states_per_eV_per_atom_in_ranges_from_the_fermi_level": {"−1.5 to 0 eV": 0.25, "−0.3 to 0 eV": 0.2, "0 to 0.3 eV": 0.19, "0 to 1.5 eV": 0.27}, "shares_at_the_fermi_level_percent": {"Al 3p": 45, "Cu 3d": 14, "the rest": 40}, "states_at_the_fermi_level_per_eV_per_atom_of_its_element": {"Cu 3d": 0.054, "Zn 3d": 0.007, "Al 3p": 0.23}}, "ground_state": {"method": "r²SCAN", "program": "our DFT code", "energy_above_hull_meV_per_atom": 27, "magnetic_order": "none"}, "notes_on_the_results": {"notes": ["Within 1.5 eV of the Fermi level the density of states, per eV and atom and averaged over about 0.1 eV, is highest (0.43) at +1.35 eV. Within 1.5 eV of the Fermi level it is lowest (0.16) at +0.40 eV.", "The rest of the states lies in shells that aren't named, such as most elements' outer s, or in no orbital, as between the atoms. At the Fermi level it is so large that the named shells are a poor description. Most metals' empty p shells aren't projected on, so their neighbours' counts and shares take in part of that weight."]}, "run_times": {"this_property": ["Our DFT code, r²SCAN single point with density of states (16 atoms, 280 k-points, 1,440-point k-mesh for the density of states): 46 s on 16 vCPUs (AMD EPYC)."]}}